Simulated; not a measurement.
{"formula": "Sr2Sn3O8", "space_group": "P6_3mc", "property": "Mössbauer parameters", "of": {"nucleus": "119Sn"}, "method": {"name": "r²SCAN", "program": "dft", "known_error": "In our tests its isomer shifts missed 27 measured ones by 0.12 mm/s on average, and its splittings were typically a quarter off, and too large for tin(II)."}, "notes": ["The parameters are for atoms at rest. Velocities are for the γ ray of 23.87 keV. The splitting has the sign of eQVzz, for the excited level's tabulated quadrupole moment Q of −132 mb (Stone, IAEA, INDC(NDS)-0833, 2021).", "The isomer shift is against CaSnO₃ or SnO₂, from the density at the nucleus by a straight line that is fitted to the measured shifts of 27 sites. How well it ranks similar crystals hasn't been tested.", "Spin–orbit coupling is left out, which can move the gradients at and beside Sn. In our tests it moved some heavy elements' by next to nothing, and Bi's in Bi₂Se₃ by over half.", "The remaining notes are on the crystal's structure and ground state.", "The gap in r²SCAN is typically 20 to 30% too narrow, by our tests."], "caution": "The crystal's structure or ground state is in some doubt; see the notes after the results.", "structure": {"cell": {"a": 6.429, "c": 11.265}, "sites": [["Sr", "2b", "1/3", "2/3", 0], ["Sr", "2b", "1/3", "2/3", 0.3971], ["Sn", "6c", 0.1644, 0.8356, 0.6816], ["O", "2a", 0, 0, 0.083], ["O", "2b", "1/3", "2/3", 0.7815], ["O", "6c", 0.1568, 0.8432, 0.2706], ["O", "6c", 0.4758, 0.5242, 0.5818]], "relaxed_in": "r²SCAN", "starting_structure": "a calculated one from the Alexandria database"}, "values": {"sites": {"Sn": {"isomer_shift_mm_per_s": 0.25, "quadrupole_splitting_mm_per_s": -1.21, "Vzz_1e21_V_per_m2": 14.6, "asymmetry": 0.17, "Vzz_axis": "at 80° to its shortest bond (to O)"}}}, "ground_state": {"method": "r²SCAN", "program": "dft", "energy_above_hull_meV_per_atom": 126, "magnetic_order": "none"}, "notes_on_the_results": {"notes": ["By Löwdin's projections, Sn's valence shell holds 0.83 s and 1.46 p electrons, of which the p orbital along the axis of Vzz holds 0.46 electrons, and the two across it 0.50 each on average. These counts move charge from anions to cations, so they compare only between sites with like neighbours, and to about 0.03 electron. In our tests an imbalance of under 0.2 electron followed the gradient poorly. In a few test crystals an s electron was worth about +3.6 mm/s of shift, and a p electron −0.4.", "The remaining notes are on the crystal's structure and ground state.", "Another structure of this formula, one built by analogy in space group C2/m, lies 106 meV per atom below the crystal."]}, "run_times": {"this_property": ["r²SCAN single point with electric field gradients (26 atoms, 144 k-points): 44 s on 4 vCPUs (AMD EPYC).", "r²SCAN single point (26 atoms, 144 k-points): 50 s on 4 vCPUs (AMD EPYC).", "Together these used 6.3 vCPU-minutes."]}}